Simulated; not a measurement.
{"formula": "Sc2Fe12P7", "space_group": "Pm", "property": "Bader charges", "method": {"name": "r²SCAN, with Bader's analysis of the density", "program": "our DFT code", "known_error": "In our tests on over 100 crystals, our DFT code's and VASP's mean charges of an element differed by 0.01 e in the median, and by about 0.3 e at most, in perchlorates, where our DFT code's match a calculation with all the electrons."}, "notes": ["Sites are numbered by element in the order of the structure's list, and are given only where an element's atoms differ by 0.05 e or more.", "A Bader charge is not an oxidation state: in a salt it's usually smaller, and in an alloy it also counts how the atoms share the space.", "Our own script averages the atoms' charges, and gives any maximum of the density on a bond between two like atoms of a non-metal or metalloid to those atoms.", "Electrons between the atoms, as in an electride, count as an atom's unless the density has a maximum there.", "The remaining notes are on the crystal's structure and ground state.", "r²SCAN puts the magnetic metals Cr, Fe and Co too low in energy beside many of their compounds, so one that has been made can seem unstable, most of all where that element is among its competing phases.", "r²SCAN can give a metal moments that are too large, or that the real one lacks, and can choose the wrong order."], "caution": "The crystal's structure or ground state is in some doubt; see the notes after the results.", "structure": {"cell": {"a": 9.165, "b": 3.494, "c": 9.215, "beta": 119.45}, "sites": [["Sc", "1a", 0, 0, 0], ["Sc", "1b", 0.3324, 0.5, 0.6697], ["Fe", "1a", 0.0932, 0, 0.3868], ["Fe", "1a", 0.2966, 0, 0.903], ["Fe", "1a", 0.3866, 0, 0.2153], ["Fe", "1a", 0.6166, 0, 0.7106], ["Fe", "1a", 0.7787, 0, 0.1733], ["Fe", "1a", 0.8249, 0, 0.6113], ["Fe", "1b", 0.05, 0.5, 0.7672], ["Fe", "1b", 0.2297, 0.5, 0.283], ["Fe", "1b", 0.5433, 0.5, 0.1221], ["Fe", "1b", 0.5791, 0.5, 0.4715], ["Fe", "1b", 0.7107, 0.5, 0.9434], ["Fe", "1b", 0.8992, 0.5, 0.4311], ["P", "1a", 0.0911, 0, 0.634], ["P", "1a", 0.3752, 0, 0.4626], ["P", "1a", 0.544, 0, 0.922], ["P", "1a", 0.6697, 0, 0.3369], ["P", "1b", 0.2463, 0.5, 0.0343], ["P", "1b", 0.8004, 0.5, 0.7576], ["P", "1b", 0.944, 0.5, 0.1986]], "relaxed_in": "r²SCAN", "starting_structure": "a calculated one from the Alexandria database"}, "values": {"mean_charges_e": {"Sc": 1.6, "Fe": 0.37, "P": -1.09}, "charges_of_unlike_sites_e": {"Fe1": 0.32, "Fe2": 0.23, "Fe3": 0.34, "Fe4": 0.34, "Fe5": 0.2, "Fe6": 0.31, "Fe7": 0.24, "Fe8": 0.29, "Fe9": 0.65, "Fe10": 0.64, "Fe11": 0.24, "Fe12": 0.62, "P1": -1.12, "P2": -1.18, "P3": -1.03, "P4": -0.93, "P5": -1.14, "P6": -1.14, "P7": -1.1}, "mean_basin_volumes_Å3": {"Sc": 10.2, "Fe": 10.5, "P": 15.7}}, "ground_state": {"method": "r²SCAN", "program": "our DFT code", "energy_above_hull_meV_per_atom": 6, "magnetic_order": "ferrimagnetic", "kind_of_order_is_decided_in_this_method": false}, "notes_on_the_results": {"notes": ["The remaining notes are on the crystal's structure and ground state.", "The crystal's relaxation began in space group P-6 with 21 atoms in the primitive cell, and didn't keep that symmetry.", "The magnetic order is undecided, since the lowest states are too close to rank with confidence.", "A non-collinear magnetic order, of which none was calculated, is likely to be lower."]}, "run_times": {"this_property": ["Our DFT code, r²SCAN single point with Bader charges (21 atoms, 336 k-points, spin-polarised): 5.6 min on 16 vCPUs (AMD EPYC)."]}}